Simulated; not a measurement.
{"title": "Co-reactant's ligand exchange, on hydroxylated monoclinic HfO₂(-111), with 2.3 terminal OH and 2.3 bridging OH per nm²: first TaCl₅ binds at O–H and loses Cl as HCl; and in this step H₂O replaces the grafted group's Cl with OH, releasing HCl", "sort": "co-reactant's ligand exchange", "process": "Steps of this sort occur in a co-reactant's half-cycle of atomic layer deposition. These molecules and this surface are one of many combinations that were calculated for comparison, and need not be a working process.", "equation": "O–TaCl₄* + H₂O → O–TaCl₃(OH)* + HCl", "notation": "A star marks what is bound to the surface. The atoms before a grafted atom count the surface's hydrogens that its ligands have taken, and it may be bonded to more.", "surface": "hydroxylated monoclinic HfO₂(-111), with 2.3 terminal OH and 2.3 bridging OH per nm², carrying the product of O–H* + TaCl₅ → O–TaCl₄* + HCl. As first prepared, its Ta atom was bonded to two O of the face's own", "molecules": ["TaCl₅, tantalum pentachloride", "H₂O, water", "HCl, hydrogen chloride"], "series": [{"series": "on several surfaces: first TaCl₅ binds at X–H and loses Cl as HCl; and in this step H₂O replaces the grafted group's Cl with OH, releasing HCl", "what_changes": "the surface", "here": "hydroxylated monoclinic HfO₂(-111), with 2.3 terminal OH and 2.3 bridging OH per nm²"}, {"series": "on hydroxylated monoclinic HfO₂(-111), with 2.3 terminal OH and 2.3 bridging OH per nm²: first MCl₅ binds at O–H and loses Cl as HCl; and in this step H₂O replaces the grafted group's Cl with OH, releasing HCl", "what_changes": "the central atom M", "here": "Ta"}, {"series": "on hydroxylated monoclinic HfO₂(-111), with 2.3 terminal OH and 2.3 bridging OH per nm²: first TaL₅ binds at O–H and loses L as HL; and in this step H₂O replaces the grafted group's L with OH, releasing HL", "what_changes": "the ligand L", "here": "Cl"}], "method": {"slab": "The slab was cut from the bulk crystal, with 3 trilayers, of which the lowest is held. Water was split on it, at places that were sought with the learned potential PET-MAD and ranked in r²SCAN+rVV10. Its back has the same ending, which is held too. The cell has r²SCAN+rVV10's own lattice constants. A terminal OH can lean over to bridge two Hf at almost no change of energy, so an adsorbate can move it. On the like face of ZrO₂ every OH is bridging. For this record DFT relaxed all but the 45 held atoms of the slab's 130 (Hf₃₆TaH₁₁O₇₈Cl₄), in a periodic cell of 11.87 by 12.09 Å at 114° (1.31 nm²) that is 27.5 Å high. Any DFT that went into making the slab beforehand, as for its lattice constants, was done in our DFT code, another plane-wave PAW code.", "dft": "Plane-wave PAW DFT in VASP 6.6.1, with a cutoff of 500 eV, the Γ point alone, Gaussian smearing of 0.01 eV and a dipole correction. Each gas is one molecule in a box, at the same cutoff. The PAW datasets are VASP's Cl_h, H_GW, Hf_sv_GW, O_GW_new and Ta_sv_GW, whose projectors are applied in real space on slabs. Structures were converged on r²SCAN+rVV10's own forces, to 0.03 eV/Å unless a doubt says otherwise, by our optimiser, in which a learned potential only chooses the next point. Each energy is then a single point from a fresh start, with its total moment held at a whole number. Where a closed shell on a slab had orbitals that polarise easily, or a narrow gap, a start with opposed moments was tried too, and a triplet if that won, if the gap was narrow or, in r²SCAN+rVV10, if one atom had filled and empty levels close together. A molecule with a small gap was tried at other total moments. Other methods began from r²SCAN+rVV10's moments, and on a slab kept an open shell's total. The lowest state is given, and that search can miss a lower one. The values in HSE06-D3(BJ), rev-vdW-DF2 and RPBE are such single points on r²SCAN+rVV10's structures, and not those methods' own minima or saddles. RPBE has no dispersion term, so can put a state that dispersion binds, as it does a large adsorbed molecule, far too high. Short launches in RPBE start each run, seed its spins, and print the charges of r²SCAN+rVV10's orbitals, which they then hold still. Their energies and forces, of which VASP can warn, aren't used.", "search": "Paths were searched with the potential PET-MAD (PET-MAD-S 1.6, learned from r²SCAN without spin), with D3(BJ) added. From 9 choices of reacting atoms it relaxed 193 poses with the bonds half made, tried to climb from 34 of them to saddles, and drove the bonds from 20 other starts, and found 17 paths, repeats included. The choices were of these sorts: at the grafted Ta, with the molecule's hydrogen going straight to the Cl; at the grafted Ta, with the molecule's proton passed on by an OH bonded to one Hf; at the grafted Ta, with the molecule's proton passed on by an OH bonded to two Hf. A second learned potential made 158 further searches for saddles and relaxed 200 poses of the adsorbed gas. 6 of the lowest paths were then tried in DFT. The record gives one that runs downhill from the gas if there is one, and otherwise the lowest, preferring those without side reactions. Each saddle has a negative curvature in DFT, and was followed down on both sides. A lower path, or another reaction altogether, may exist. Any barrier between the gas and the path's start wasn't searched for in DFT.", "zero_point_terms": "They are harmonic, from the vibrations of 14 atoms at and around the reacting bonds, with all the others held. Each is for r²SCAN+rVV10's own states, and needn't suit a method whose value is between others. DFT's are from central differences of 0.03 Å, which soften the turning of an X–H, so that a free H₂'s or HF's reads up to about 200i cm⁻¹. "}, "known_errors": ["This sort of step missed our check against measurements. Against 4 measured apparent activation energies, of silanes with silica's OH and of water with Al–CH₃, with zero-point terms added, r²SCAN+rVV10 was off by 0.27 eV on average (31% of their mean size), and too low in 2. On the same structures the error was 0.26 eV (30%) in HSE06-D3(BJ), 0.28 eV (33%) in rev-vdW-DF2, 0.48 eV (56%) in RPBE. Of 5 differences over 0.3 eV between those cases, r²SCAN+rVV10 had the right sign in 3, and was off by 0.45 eV (55%) on average. One reference was measured in supercritical CO₂, and one is our slope through two measured rates. No barrier of a metal precursor, or on a nitride, was checked. As a rough test of energies, one molecule's ligand exchanges in r²SCAN+rVV10 released this share of a whole cycle's measured heat, which includes the film's condensation: 72% for Al₂O₃. These checks, and any counts of repeated searches, are from calculations in our DFT code, another code. On our DFT code's structures for 81 cases, VASP's barriers and energies differed from that code's by a mean 0.016 eV in r²SCAN+rVV10 (1.4% of their mean size), by 0.009 eV or less in HSE06-D3(BJ) and RPBE (under 1%), and by 0.031 eV in rev-vdW-DF2 (3%). In the 38 quickest of 64 cases that were repeated whole, r²SCAN+rVV10's values differed by a median 0.013 eV (1%). But three of those searches ended with another path or site, and had values up to fourfold, or 1.5 eV, apart.", "In 97 random steps of this kind, searched with one potential, a second search with twice the tries found a path more than 0.1 eV lower, or one with no barrier, in 16, where barriers averaged 0.9 eV. Three slower ones hadn't ended, and neither search can find a mechanism that wasn't among its routes.", "In our DFT code, a finer k-mesh moved barriers and reaction energies by under 0.01 eV on average (under 1%), and by 0.17 eV at most.", "Energies are electronic ones, extrapolated to no smearing, with no zero-point, thermal or entropy terms and no spin–orbit coupling. They hold for this slab and coverage, and the slab's size wasn't varied for this case."], "doubts": ["Some of these results are doubtful; see the notes after them."], "reacting_bonds": {"site_and_mechanism": "at the grafted Ta, with the molecule's proton passed on by an OH bonded to one Hf", "bonds_to_form": ["Ta126–O131", "H132–O123", "H125–Cl128"], "bonds_to_break": ["O131–H132", "O123–H125"], "bonds_free_to_break_or_stay": ["Hf100–Cl128", "Ta126–Cl128"]}, "outcome": "One saddle was found on the path. After that the atoms had to be dragged into the product's bonding, and fell out of it when they were let go, so the path's end is no minimum. The path's end lies 0.28 eV above the saddle, so the whole step needs more than its barrier. The path's largest rise is from the adsorbed complex to the products apart.", "values": [{"quantity": "barrier, for a part of the step", "definition": "The energy of the saddle less that of the adsorbed complex. The path itself starts 0.79 eV above the latter, and no barrier between those two was calculated.", "eV": {"r²SCAN+rVV10": 1.19, "HSE06-D3(BJ)": 1.25, "rev-vdW-DF2": 1.1, "RPBE": 1.13}, "agreement": "The slab's 3 methods with dispersion span 0.15 eV, or 13% of r²SCAN+rVV10's value.", "zero_point_term_to_add_eV": {"r²SCAN+rVV10": -0.04}}, {"quantity": "saddle's energy from the gas, for a part of the step", "definition": "The energy of the saddle less that of the reactants apart. It's negative where the saddle lies below the gas's level.", "eV": {"r²SCAN+rVV10": -0.31, "HSE06-D3(BJ)": -0.21, "rev-vdW-DF2": -0.23, "RPBE": 0.27}, "agreement": "The slab's 3 methods with dispersion agree on the sign, and span 0.10 eV, or 32% of r²SCAN+rVV10's value. RPBE, without dispersion, has the opposite sign to r²SCAN+rVV10.", "zero_point_term_to_add_eV": {"r²SCAN+rVV10": 0.08}}, {"quantity": "largest rise", "definition": "Each method's own largest rise from one state to a later one, between the reactants and the products, among the states that it calculated. In r²SCAN+rVV10 it's from the adsorbed complex to the products apart.", "eV": {"r²SCAN+rVV10": 1.61, "HSE06-D3(BJ)": 1.65, "rev-vdW-DF2": 1.46, "RPBE": 1.13}, "agreement": "The slab's 3 methods with dispersion span 0.19 eV, or 12% of r²SCAN+rVV10's value.", "zero_point_term_to_add_eV": {"r²SCAN+rVV10": -0.18}}, {"quantity": "adsorption energy", "definition": "The energy of the adsorbed complex less that of the reactants apart. It's negative where the gas binds. The value includes a change of the surface's own, in which Hf106–O122 parted. Only places near the reacting sites were searched.", "eV": {"r²SCAN+rVV10": -1.49, "HSE06-D3(BJ)": -1.46, "rev-vdW-DF2": -1.33, "RPBE": -0.86}, "agreement": "The slab's 3 methods with dispersion agree on the sign, and span 0.16 eV, or 11% of r²SCAN+rVV10's value. RPBE, without dispersion, has the same sign as r²SCAN+rVV10.", "zero_point_term_to_add_eV": {"r²SCAN+rVV10": 0.11}}, {"quantity": "reaction energy", "definition": "The energy of the products apart less that of the reactants apart. It's negative where the step releases energy. The surface after was relaxed from this path's end, and may not be in its lowest form.", "eV": {"r²SCAN+rVV10": 0.11, "HSE06-D3(BJ)": 0.19, "rev-vdW-DF2": 0.13, "RPBE": 0.03}, "agreement": "The slab's 3 methods with dispersion agree on the sign, and span 0.08 eV, or 73% of r²SCAN+rVV10's value.", "zero_point_term_to_add_eV": {"r²SCAN+rVV10": -0.07}}, {"quantity": "reaction energy to the lowest product found", "definition": "The same equation's energy, to the lowest product of a separate search over sites and conformers, which a learned potential proposed and DFT relaxed. No path to that product was calculated. This case's series take this value. Its route or site, before it relaxed: at the grafted Ta, with the molecule's hydrogen going straight to the Cl. In it Hf107 is bonded to O96, O83, O131, O116, O114, O85 and O109; Ta126 is bonded to O121, O109, O131, Cl127, Cl130 and Cl128; O131 is bonded to H133, Ta126 and Hf107.", "eV": {"r²SCAN+rVV10": -0.27, "HSE06-D3(BJ)": -0.22, "rev-vdW-DF2": -0.23, "RPBE": -0.37}, "agreement": "The slab's 3 methods with dispersion agree on the sign, and span 0.05 eV, or 19% of r²SCAN+rVV10's value. RPBE, without dispersion, has the same sign as r²SCAN+rVV10."}], "notes": ["Where two minima follow each other on the path, the saddle between them wasn't located. They can differ in conformation or in bonding.", "No rate is given, since the barrier or the vibrations that were calculated don't support one.", "HSE06-D3(BJ)'s exact exchange is on VASP's coarser grid (PRECFOCK = Fast). "], "states": {"about": "All of these are r²SCAN+rVV10's, unless a key names another method. An atom's number is its place in the cell, and a bonded neighbour is any atom within about 1.3 times the sum of the covalent radii, which at a saddle can be a mere contact. Energies count from the surface before the step, with any arriving gas far away. An imaginary wavenumber is from DFT's curvature along a direction that the optimiser's model gave, so its size is roughly a lower limit. Stiff vibrations are the harmonic ones above 1300 cm⁻¹, of the atoms around the reacting bonds alone. A slab's gap and edges are those of the whole thin slab at its k-points, surface states and underside included, so they aren't the material's own. Where a molecule has no bound empty level, its LUMO is a state of its box. The dipole is the whole cell's, and is positive where its positive end is on top. Bader's charges are from VASP's smooth valence density, in basins that critic2 found, and in tests lay up to 0.23 e from those of our DFT code (about 6% of Si's, and 10% of H's). ", "in_order": [{"state": "the surface before the step", "is": "a minimum", "lengths_Å": {"H125–Cl128": 2.79, "O123–H125": 0.96, "Hf100–Cl128": 3.02, "Ta126–Cl128": 2.5}, "stiff_vibrations_per_cm": [3762], "bonded_neighbours_Å": {"Hf100": "O79 2.00, O103 2.05, O112 2.06, O94 2.11, O109 2.25, O88 2.29, Cl128 3.02", "O123": "H125 0.96, Hf99 2.17, Hf108 2.31", "H125": "O123 0.96", "Ta126": "O121 1.80, O109 2.09, Cl127 2.32, Cl130 2.36, Cl129 2.48, Cl128 2.50", "Cl128": "Ta126 2.50, Hf100 3.02"}, "bader_charges_e": {"Hf100": 2.62, "O123": -1.29, "H125": 0.6, "Ta126": 2.66, "Cl128": -0.68}, "gap_eV": {"r²SCAN+rVV10": 3.35, "HSE06-D3(BJ)": 4.4}, "band_edges_from_the_vacuum_eV": {"r²SCAN+rVV10": {"highest_filled": -7.45, "lowest_empty": -4.1}, "HSE06-D3(BJ)": {"highest_filled": -8.18, "lowest_empty": -3.79}}, "dipole_e_Å": -0.32}, {"state": "the arriving gas", "is": "a molecule of H₂O", "lengths_Å": {"O131–H132": 0.96}, "stiff_vibrations_per_cm": [1629, 3778, 3882], "bonded_neighbours_Å": {"O131": "H132 0.96, H133 0.96", "H132": "O131 0.96"}, "bader_charges_e": {"O131": -1.25, "H132": 0.62}, "homo_lumo_gap_eV": {"r²SCAN+rVV10": 7.19, "HSE06-D3(BJ)": 7.95}}, {"state": "the adsorbed complex", "is": "a minimum off the path, the lowest that was found with the gas whole, which may lie at another site", "energy_eV": -1.49, "lengths_Å": {"O131–H132": 1.03, "O131–Hf106": 2.23, "H132–O122": 1.53}, "stiff_vibrations_per_cm": [1657, 2523, 3702, 3750], "bonded_neighbours_Å": {"Hf106": "O84 2.06, O94 2.12, O86 2.15, O117 2.16, O112 2.18, O111 2.19, O131 2.23", "O122": "H124 0.96, Hf98 2.07", "O131": "H133 0.97, H132 1.03, Hf106 2.23", "H132": "O131 1.03"}, "bader_charges_e": {"Hf106": 2.69, "O122": -1.28, "O131": -1.33, "H132": 0.7, "sum over the atoms from the gas": 0.02}, "gap_eV": {"r²SCAN+rVV10": 3.32, "HSE06-D3(BJ)": 4.37}, "dipole_e_Å": -0.21, "other_bonds_since_the_reactants": "Hf106–O131 formed, and Hf106–O122 parted"}, {"state": "the path's start", "is": "a minimum", "energy_eV": -0.7, "lengths_Å": {"Ta126–O131": 3.6, "H132–O123": 1.56, "H125–Cl128": 4.68, "O131–H132": 1.01, "O123–H125": 0.96, "Hf100–Cl128": 4.33, "Ta126–Cl128": 2.53}, "other_bonds_since_the_reactants": "Hf100–O131 formed, and Hf108–O123 parted"}, {"state": "the saddle", "is": "a saddle", "energy_eV": -0.31, "lengths_Å": {"Ta126–O131": 2.57, "H132–O123": 1.5, "H125–Cl128": 4.03, "O131–H132": 1.05, "O123–H125": 0.96, "Hf100–Cl128": 4.52, "Ta126–Cl128": 2.48}, "angles_deg": {"H132–O131–Ta126": 139, "Cl128–Ta126–O131": 68, "O131–H132–O123": 159, "H125–O123–H132": 118, "O123–H125–Cl128": 81, "Hf100–Cl128–H125": 63, "Ta126–Cl128–H125": 109}, "stiff_vibrations_per_cm": [1596, 2296, 3617, 3810], "bonded_neighbours_Å": {"Hf100": "O79 2.02, O103 2.07, O112 2.08, O94 2.10, O109 2.22, O88 2.24, O131 2.26", "O123": "H125 0.96, Hf99 2.09", "H125": "O123 0.96", "Ta126": "O121 1.85, O109 2.10, O131 2.57, Cl127 2.33, Cl130 2.40, Cl128 2.48, Cl129 2.54", "Cl128": "Ta126 2.48", "O131": "H133 0.97, H132 1.05, Hf100 2.26, Ta126 2.57", "H132": "O131 1.05"}, "bader_charges_e": {"Hf100": 2.64, "O123": -1.31, "H125": 0.64, "Ta126": 2.7, "Cl128": -0.65, "O131": -1.35, "H132": 0.69}, "gap_eV": {"r²SCAN+rVV10": 3.53, "HSE06-D3(BJ)": 4.47}, "dipole_e_Å": -0.6, "other_bonds_since_the_reactants": "Hf108–O123 parted"}, {"state": "intermediate 1", "is": "a minimum", "energy_eV": -0.99, "lengths_Å": {"Ta126–O131": 2.01, "H132–O123": 1.0, "H125–Cl128": 3.48, "O131–H132": 2.72, "O123–H125": 0.96, "Hf100–Cl128": 4.25, "Ta126–Cl128": 2.69}, "other_bonds_since_the_reactants": "Hf100–O131 formed, and Hf108–O123 parted"}, {"state": "the path's end", "is": "no minimum, but the point to which the atoms were dragged", "energy_eV": -0.02, "lengths_Å": {"Ta126–O131": 2.02, "H132–O123": 0.96, "H125–Cl128": 1.28, "O131–H132": 3.83, "O123–H125": 3.19, "Hf100–Cl128": 6.0, "Ta126–Cl128": 4.36}, "other_bonds_since_the_reactants": "Hf100–O131 formed, and Hf108–O123 parted"}, {"state": "the surface after the step", "is": "a minimum", "lengths_Å": {"Ta126–O131": 2.0, "H132–O123": 0.96, "O131–H132": 3.73}, "stiff_vibrations_per_cm": [3743, 3814], "bonded_neighbours_Å": {"Hf100": "O79 2.03, O103 2.05, O112 2.08, O94 2.10, O131 2.25, O88 2.26, O109 2.29", "O123": "H132 0.96, Hf99 2.01", "Ta126": "O121 1.82, O131 2.00, O109 2.09, Cl127 2.35, Cl130 2.41, Cl129 2.50", "O131": "H133 0.97, Ta126 2.00, Hf100 2.25", "H132": "O123 0.96"}, "bader_charges_e": {"Hf100": 2.65, "O123": -1.28, "Ta126": 2.71, "O131": -1.27, "H132": 0.61}, "gap_eV": {"r²SCAN+rVV10": 3.71, "HSE06-D3(BJ)": 4.77}, "band_edges_from_the_vacuum_eV": {"r²SCAN+rVV10": {"highest_filled": -7.26, "lowest_empty": -3.55}, "HSE06-D3(BJ)": {"highest_filled": -7.99, "lowest_empty": -3.22}}, "dipole_e_Å": -0.2, "other_bonds_since_the_reactants": "Hf100–O131 formed, and Hf108–O123 parted"}, {"state": "the leaving gas", "is": "a molecule of HCl", "lengths_Å": {"H125–Cl128": 1.28}, "stiff_vibrations_per_cm": [2972], "bonded_neighbours_Å": {"H125": "Cl128 1.28", "Cl128": "H125 1.28"}, "bader_charges_e": {"H125": 0.29, "Cl128": -0.29}, "homo_lumo_gap_eV": {"r²SCAN+rVV10": 7.8, "HSE06-D3(BJ)": 8.31}}]}, "structures": {"about": "Positions in Å of the reacting groups and the atoms that hold them, with the vacuum along +z. The slab is periodic in its plane, so two bonded atoms may be printed a cell apart. The minima and saddles are r²SCAN+rVV10's.", "the path's start": "O79 -1.07 6.63 12.89; O88 -3.10 7.43 14.17; O94 -0.02 5.02 14.78; Hf99 1.97 5.61 14.71; Hf100 -1.08 6.81 14.96; O103 0.92 7.44 14.90; O109 -1.63 8.90 15.89; O112 -2.40 5.32 15.50; O121 -3.83 9.71 16.85; O123 1.75 5.02 16.70; H125 2.52 5.04 17.26; Ta126 -2.37 9.22 17.82; Cl127 -3.13 9.99 19.86; Cl128 -0.12 8.58 18.80; Cl129 -1.18 11.36 17.70; Cl130 -3.10 7.03 18.24; O131 -0.45 6.27 17.04; H132 0.43 5.77 17.04; H133 -0.36 6.95 17.75", "the saddle": "O79 -1.08 6.62 12.82; O88 -3.12 7.40 14.10; O94 -0.01 5.01 14.81; Hf99 1.97 5.63 14.75; Hf100 -1.08 6.82 14.83; O103 0.89 7.45 14.81; O109 -1.52 8.79 15.75; O112 -2.38 5.34 15.50; O121 -3.72 8.92 16.87; O123 1.63 5.56 16.81; H125 2.36 5.63 17.43; Ta126 -2.12 8.59 17.74; Cl127 -2.93 9.44 19.75; Cl128 0.15 8.74 18.73; Cl129 -1.62 11.07 17.50; Cl130 -3.00 6.50 18.53; O131 -0.64 6.61 17.04; H132 0.37 6.31 17.12; H133 -1.18 5.91 17.44", "the surface after the step": "O79 -1.11 6.55 12.85; O88 -3.12 7.40 14.12; O94 0.03 5.06 15.02; Hf99 2.00 5.68 14.81; Hf100 -1.06 6.84 14.86; O103 0.87 7.48 14.60; O109 -1.60 8.94 15.59; O112 -2.37 5.36 15.51; O121 -3.70 9.18 16.89; O123 2.04 6.25 16.74; Ta126 -2.11 8.60 17.58; Cl127 -1.59 8.85 19.86; Cl129 -1.18 10.92 17.69; Cl130 -3.30 6.67 18.38; O131 -0.73 7.26 17.04; H132 2.71 5.84 17.29; H133 -0.36 6.58 17.62"}, "notes_on_the_results": {"doubts": ["As the surface before the step was relaxed, Hf106–O122 formed, so it may differ from its description.", "The search met a form of the surface 0.20 eV below the one that it began from, and energies count from the lower. A state that doesn't share that form may be too high by about as much.", "The path's start lies 0.79 eV above the adsorbed complex. No path up to it was converged, so a higher saddle may lie there. Or a much easier way may start from that complex.", "In the adsorbed complex, from which the barrier counts, the gas is bonded to Hf106 and not to the reacting site. It binds there by 1.49 eV in r²SCAN+rVV10, so much of that value may be its release, and not the reaction's own barrier."]}, "run_times": ["search for the lowest product with the learned potential PET-MAD and D3(BJ), 2 runs (132 to 133 atoms): 387 to 557 s each on 16 vCPUs (AMD EPYC).", "first guesses at the step's saddles with the learned potential PET-MAD and D3(BJ), 2 runs (132 to 133 atoms): 302 to 590 s each on 16 vCPUs (AMD EPYC, Intel Xeon).", "relaxations with a learned potential, and not DFT, 3 runs (130 to 133 atoms): 38 to 42 s each on one shared H100.", "checks of the proposed structures with the learned potential PET-MAD and D3(BJ), 3 runs (132 to 133 atoms): 44 to 464 s each on 8 vCPUs (AMD EPYC).", "r²SCAN+rVV10 relaxation in VASP, with the learned potential PET-MAD choosing the steps (126 atoms): 1,140 s on 16 vCPUs (Intel Xeon).", "r²SCAN+rVV10 single point in VASP, after a rough start in RPBE, 19 runs (126 to 133 atoms): 377 to 773 s each on 32 vCPUs (AMD EPYC, Intel Xeon).", "r²SCAN+rVV10 relaxation of a molecule in VASP, with the learned potential PET-MAD choosing the steps, 3 runs (2 to 6 atoms): 70 to 480 s each on 8 vCPUs (AMD EPYC, Intel Xeon).", "r²SCAN+rVV10 single point of a molecule in VASP, after a rough start in RPBE, 3 runs (2 to 6 atoms): 86 to 684 s each on 8 vCPUs (AMD EPYC, Intel Xeon).", "r²SCAN+rVV10 relaxation in VASP, with the learned potential PET-MAD choosing the steps, 14 runs (130 to 133 atoms): 480 to 1,573 s each on 32 vCPUs (AMD EPYC, Intel Xeon).", "relaxations with the learned potential PET-MAD and D3(BJ), 2 runs (130 to 131 atoms): 57 to 99 s each on 16 vCPUs (AMD EPYC, Intel Xeon).", "search for the step's paths with the learned potential PET-MAD and D3(BJ) (133 atoms): 8,278 s on 16 vCPUs (Intel Xeon).", "searches for saddles and their ends with a learned potential, and not DFT, 3 runs (133 atoms): 41 to 816 s each on one shared H100.", "turning groups about their bonds, with no energies: 3 s on 4 vCPUs (AMD EPYC).", "r²SCAN+rVV10 search for saddles and their ends in VASP, with the learned potential PET-MAD choosing the steps (133 atoms): 42,215 s on 32 vCPUs (AMD EPYC).", "rev-vdW-DF2 single point in VASP, after a rough start in RPBE, 5 runs (130 to 133 atoms): 430 to 739 s each on 16 vCPUs (AMD EPYC, Intel Xeon).", "RPBE single point in VASP, after a rough start in RPBE, 5 runs (130 to 133 atoms): 378 to 999 s each on 16 vCPUs (AMD EPYC, Intel Xeon).", "HSE06-D3(BJ) single point in VASP, after a rough start in RPBE, 5 runs (130 to 133 atoms): 1,008 to 1,960 s each on 32 vCPUs (AMD EPYC, Intel Xeon).", "rev-vdW-DF2 single point of a molecule in VASP, after a rough start in RPBE, 2 runs (2 to 3 atoms): 31 to 35 s each on 8 vCPUs (AMD EPYC).", "RPBE single point of a molecule in VASP, after a rough start in RPBE, 2 runs (2 to 3 atoms): 16 to 17 s each on 8 vCPUs (AMD EPYC).", "HSE06-D3(BJ) single point of a molecule in VASP, after a rough start in RPBE, 2 runs (2 to 3 atoms): 25 s each on 8 vCPUs (AMD EPYC).", "r²SCAN+rVV10 force constants by finite differences in VASP, 4 runs (130 to 133 atoms): 7,382 to 12,254 s each on 32 vCPUs (AMD EPYC).", "r²SCAN+rVV10 force constants by finite differences in VASP, 2 runs (2 to 3 atoms): 278 to 363 s each on 8 vCPUs (AMD EPYC)."]}